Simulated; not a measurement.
{"formula": "Ca6In5Sn", "space_group": "Cmmm", "property": "electric field gradients and quadrupole couplings", "method": {"name": "r²SCAN", "program": "dft", "known_error": "In our tests on 74 crystals, 83 quadrupole couplings of various elements lay typically 10% from the measured ones, and within 25% four times in five, though small ones can be far off."}, "notes": ["Spin–orbit coupling is left out, which can move the gradients at and beside In and Sn. In our tests it moved some heavy elements' by next to nothing, and Bi's in Bi₂Se₃ by over half."], "caution": "Some of these results are doubtful; see the notes after them.", "values": {"sites": null}, "structure": {"cell": {"a": 5.446, "b": 16.396, "c": 7.591}, "sites": [["Ca", "4k", 0, 0, 0.2543], ["Ca", "8n", 0, 0.3359, 0.2496], ["In", "2b", 0.5, 0, 0], ["In", "4i", 0, 0.1681, 0], ["In", "4j", 0, 0.1747, 0.5], ["Sn", "2c", 0.5, 0, 0.5]], "relaxed_in": "r²SCAN", "starting_structure": "a calculated one from the Alexandria database"}, "ground_state": {"method": "r²SCAN", "program": "dft", "energy_above_hull_meV_per_atom": 36, "magnetic_order": "none"}, "notes_on_the_results": {"notes": ["The gradients are for atoms at rest. Vzz is the tensor's principal value of largest size, in 10²¹ V/m², and η its asymmetry. C_Q is the size of eQVzz/h, for ¹¹⁵In, which has spin 9/2 and Q = +772 mb (Stone, IAEA, INDC(NDS)-0833, 2021). A site's number counts its element's sites in the structure's order. None is given as a value, since a gradient at In didn't settle.", "At In1, Vzz = +5.18 along c and η = 0.11, so ¹¹⁵In has C_Q = 96.6 MHz and its highest NQR line at 16.1 MHz.", "The gradient at In2 didn't settle, since its Vzz of about −0.38 changes by 0.29 on a coarser mesh of k-points.", "At In3, Vzz = −1.14 along c and η = 0.64, so ¹¹⁵In has C_Q = 21.3 MHz and its highest NQR line at 3.43 MHz. A coarser mesh of k-points changes it by 14%.", "By Löwdin's projections, In1's p orbital along the axis of Vzz holds 0.73 electrons, and the two across it 0.81 each on average; In3's p orbital along the axis of Vzz holds 0.79 electrons, and the two across it 0.77 each on average. These counts move charge from anions to cations, so they compare only between sites with like neighbours, and to about 0.03 electron. In our tests an imbalance of under 0.2 electron followed the gradient poorly.", "Vzz at other sites: Ca1 −0.43, Ca2 +0.14, Sn +3.62.", "At another element's site that isn't called unsure, a coarser mesh of k-points may change the gradient by up to a quarter, or by 0.04 × 10²¹ V/m² where it is small."]}, "run_times": {"this_property": ["r²SCAN single point with electric field gradients, 2 runs (12 atoms): 10 s (270 k-points) and 15 s (560 k-points) on 16 vCPUs (AMD EPYC).", "r²SCAN single point (12 atoms, 270 k-points): 12 s on 16 vCPUs (AMD EPYC).", "Together these used 9.9 vCPU-minutes."]}}